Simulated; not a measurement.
{"formula": "C10H8BrNO3", "space_group": "P2_1", "property": "relaxed structure and formation energy", "method": {"name": "r²SCAN+rVV10", "program": "dft", "known_error": "On molecular and organic crystals with hydrogen in our tests, none with a Hubbard U, it put 14 formation energies 0.1 eV per atom below their measured enthalpies, and made volumes 5% too small, on average. Its competing phases and elements may have used any of our builds. Put on one zero, their energies agreed within 0.13 meV per atom in nine of ten, but about one magnetic run in fifty ended in another state."}, "notes": ["The hull is built from a list of measured and predicted phases of these elements, in the same method. Most of those were relaxed by a learned potential and then loosely by DFT, which in a few left the potential's cell as it was.", "The formation energy leaves out zero-point energy, which matters with so much hydrogen.", "The cohesive energy is relative to free atoms, and not to free molecules.", "An organic compound can lie far above the hull and still keep, since its bonds change only over high barriers.", "The groups are judged by their atoms' distances, and leave out bonds to metals.", "A label such as C1 counts that element's sites, in the structure's order.", "The formation energy is relative to graphite, H₂ molecules, O₂ molecules, N₂ molecules and solid Br₂.", "Our list of phases has no other structure of this formula, so none was compared.", "In a crystal of molecules, the gap in r²SCAN+rVV10 was typically 35 to 45% narrower than by G₀W₀ in our tests."], "values": {"formation_energy_eV_per_atom": -0.133, "energy_above_hull_meV_per_atom": 392, "cohesive_energy_eV_per_atom": 4.94, "band_gap_eV": 2.89, "gap_is_direct": false, "least_direct_gap_eV": 2.98, "density_g_per_cm3": 1.9, "volume_Å3_per_atom": 10.26, "magnetic_order": "none", "covalent_groups_of_non_metals_per_formula_unit": {"C10H8BrNO3": 1}, "dimensions_of_bonding": 0, "is_polar": true, "nearest_neighbours_Å": {"C–H": 1.08, "C–O": 1.23, "O–N": 1.28, "C–C": 1.35, "C–N": 1.36, "C–Br": 1.89}, "neighbours": {"C1": "1 H at 1.09 Å, 1 O at 1.33 Å and 1 C at 1.35 Å (O–C–C 125°)", "C2": "1 H at 1.10 Å, 1 O at 1.45 Å and 2 C at 1.49 and 1.52 Å", "C3, C8 and C10": "1 H at 1.08 Å and 2 C at 1.35 to 1.44 Å (C–C–C 117 to 121°)", "C4": "1 H at 1.08 Å, 1 N at 1.36 Å and 1 C at 1.38 Å (N–C–C 121°)", "C5": "1 N at 1.37 Å and 2 C at 1.38 and 1.49 Å", "C6": "1 O at 1.23 Å and 2 C at 1.44 and 1.51 Å", "C7": "2 C at 1.38 and 1.39 Å (121° apart) and 1 Br at 1.89 Å", "C9": "2 H at 1.09 and 1.10 Å (109° apart) and 2 C at 1.51 and 1.52 Å (C–C–C 110°)", "H1, H2, H3, H4, H5, H6, H7 and H8": "1 C at 1.08 to 1.10 Å", "O1": "1 N at 1.28 Å", "O2": "2 C at 1.33 and 1.45 Å (116° apart)", "O3": "1 C at 1.23 Å", "N": "1 O at 1.28 Å and 2 C at 1.36 and 1.37 Å", "Br": "1 C at 1.89 Å"}, "lowest_mixture_of_other_formulas": [{"formula": "C", "share_of_atoms": 0.413}, {"formula": "H2O", "space_group": "R-3", "share_of_atoms": 0.261, "formation_energy_eV_per_atom": -1.067, "structure_is_from": "the Materials Project"}, {"formula": "NH4Br", "space_group": "P-43m", "share_of_atoms": 0.261, "formation_energy_eV_per_atom": -0.6, "structure_is_from": "the Materials Project"}, {"formula": "CO2", "space_group": "Pa-3", "share_of_atoms": 0.065, "formation_energy_eV_per_atom": -1.384, "structure_is_from": "the Materials Project"}], "energy_above_that_mixture_meV_per_atom": 392}, "measured": ["Measured at 100 K: a = 7.145 Å, b = 6.918 Å, c = 10.003 Å and β = 98.29° (Journal of Organic Chemistry, 2007; COD 4022652). The relaxed volume is 3.5% smaller. In the measured cell, the relaxed fractional coordinates put every atom but H within 0.06 Å of its measured place, and every H within 0.21 Å. A measured place of H is often rough, above all where it was found with X-rays, which hardly see H and put it too near the atom that it is bonded to.", "Measured: volume 10.64 Å³/atom (100 K, diffraction)."], "structure": {"cell": {"a": 6.973, "b": 6.855, "c": 9.949, "beta": 97.09}, "sites": [["C", "2a", 0.1453, 0, 0.3534], ["C", "2a", 0.178, 0.9344, 0.588], ["C", "2a", 0.1795, 0.8116, 0.3232], ["C", "2a", 0.2222, 0.0581, 0.9507], ["C", "2a", 0.2317, 0.0499, 0.7143], ["C", "2a", 0.2586, 0.6785, 0.4272], ["C", "2a", 0.2888, 0.2476, 0.9555], ["C", "2a", 0.302, 0.2387, 0.7186], ["C", "2a", 0.3156, 0.7696, 0.5642], ["C", "2a", 0.3335, 0.3413, 0.8396], ["H", "2a", 0.0329, 0.8742, 0.5912], ["H", "2a", 0.0979, 0.1101, 0.2781], ["H", "2a", 0.1533, 0.7618, 0.2193], ["H", "2a", 0.1877, 0.9756, 0.0369], ["H", "2a", 0.3126, 0.6615, 0.6441], ["H", "2a", 0.3256, 0.3071, 0.6237], ["H", "2a", 0.3833, 0.491, 0.8436], ["H", "2a", 0.4637, 0.8247, 0.5671], ["O", "2a", 0.1444, 0.7792, 0.8293], ["O", "2a", 0.1608, 0.0742, 0.4779], ["O", "2a", 0.2888, 0.5044, 0.4067], ["N", "2a", 0.198, 0.9585, 0.8314], ["Br", "2a", 0.3142, 0.3751, 0.125]], "relaxed_in": "r²SCAN+rVV10", "before_relaxation": {"source": "a measured one from the Crystallography Open Database", "space_group": "P2_1", "cell": {"a": 7.145, "b": 6.918, "c": 10.003, "beta": 98.29}, "sites": [["C", "2a", 0.1461, 0, 0.3503], ["C", "2a", 0.1793, 0.9369, 0.5844], ["C", "2a", 0.1811, 0.8167, 0.3216], ["C", "2a", 0.2254, 0.0587, 0.947], ["C", "2a", 0.2307, 0.0521, 0.7115], ["C", "2a", 0.2604, 0.6831, 0.4274], ["C", "2a", 0.2875, 0.2473, 0.9529], ["C", "2a", 0.2964, 0.2407, 0.7167], ["C", "2a", 0.3173, 0.7763, 0.5633], ["C", "2a", 0.327, 0.3415, 0.8376], ["H", "2a", 0.0521, 0.8777, 0.5863], ["H", "2a", 0.1059, 0.084, 0.2766], ["H", "2a", 0.1541, 0.7725, 0.2309], ["H", "2a", 0.1997, 0.9963, 0.027], ["H", "2a", 0.3181, 0.6781, 0.6354], ["H", "2a", 0.3209, 0.3021, 0.636], ["H", "2a", 0.3733, 0.4704, 0.8415], ["H", "2a", 0.4465, 0.8301, 0.5685], ["O", "2a", 0.1479, 0.7805, 0.8251], ["O", "2a", 0.1629, 0.076, 0.4756], ["O", "2a", 0.2884, 0.5115, 0.4072], ["N", "2a", 0.2004, 0.9608, 0.828], ["Br", "2a", 0.3134, 0.374, 0.1215]]}}, "notes_on_the_results": {"notes": ["DFT reaches this structure both by itself and after a learned potential has taken the relaxation's first steps. No distortion of lower symmetry was looked for, except any that an order of spins or orbitals brings, so the crystal may be unstable against one.", "The strongest bonds, judged by their lengths, form separate C₁₀H₈O₃NBr groups, and the shortest contact between those is H–O at 2.11 Å. Between atoms other than H it is O–Br at 2.97 Å.", "No moments survive from a start with parallel spins.", "The band gap is indirect, from the zone-boundary point k = (0.5, 0, 0) to Γ. The least direct gap lies at a point near k = (0.17, 0, −0.14). Here k is in the reciprocal axes of the conventional cell."]}, "run_times": {"relaxation_and_ground_state": ["The learned potential PET-MAD, first guess at the structure, which DFT may not use (46 atoms): 37 s on 4 vCPUs (AMD EPYC).", "r²SCAN+rVV10 single point, 2 runs (46 atoms, 24 k-points, spin-polarised): 15 to 17 s each on 16 vCPUs (AMD EPYC).", "r²SCAN+rVV10 relaxation, 5 runs (46 atoms): from 9 s (24 k-points, 2 steps) to 52 s (24 k-points, 17 steps) on 16 vCPUs (AMD EPYC), summing to 2.0 min.", "r²SCAN+rVV10 single point with band energies, 3 runs (46 atoms, 24 k-points): from 11 s (bands at 10 k-points) to 25 s (bands at 70 k-points) on 16 vCPUs (AMD EPYC), summing to 52 s.", "Together these used 56 vCPU-minutes."]}}